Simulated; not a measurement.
{"formula": "CaCo5P3", "space_group": "Cmcm", "property": "Bader charges", "method": {"name": "r²SCAN, with Bader's analysis of the density", "program": "our DFT code", "known_error": "In our tests on over 100 crystals, our DFT code's and VASP's mean charges of an element differed by 0.01 e in the median, and by about 0.3 e at most, in perchlorates, where our DFT code's match a calculation with all the electrons."}, "notes": ["Sites are numbered by element in the order of the structure's list, and are given only where an element's atoms differ by 0.05 e or more.", "A Bader charge is not an oxidation state: in a salt it's usually smaller, and in an alloy it also counts how the atoms share the space.", "Our own script averages the atoms' charges, and gives any maximum of the density on a bond between two like atoms of a non-metal or metalloid to those atoms.", "Electrons between the atoms, as in an electride, count as an atom's unless the density has a maximum there.", "The remaining notes are on the crystal's structure and ground state.", "r²SCAN puts the magnetic metals Cr, Fe and Co too low in energy beside many of their compounds, so one that has been made can seem unstable, most of all where that element is among its competing phases.", "r²SCAN can give a metal moments that are too large, or that the real one lacks, and can choose the wrong order."], "structure": {"cell": {"a": 3.543, "b": 11.465, "c": 11.234}, "sites": [["Ca", "4c", 0, 0.1599, 0.25], ["Co", "4a", 0, 0, 0], ["Co", "8f", 0, 0.1976, 0.5672], ["Co", "8f", 0, 0.4479, 0.1472], ["P", "4c", 0, 0.8781, 0.25], ["P", "8f", 0, 0.3811, 0.5393]], "relaxed_in": "r²SCAN", "starting_structure": "a calculated one from the Alexandria database"}, "values": {"mean_charges_e": {"Ca": 1.42, "Co": 0.11, "P": -0.65}, "charges_of_unlike_sites_e": {"P1": -0.7, "P2": -0.62}, "mean_basin_volumes_Å3": {"Ca": 12.7, "Co": 11.0, "P": 15.4}}, "ground_state": {"method": "r²SCAN", "program": "our DFT code", "energy_above_hull_meV_per_atom": 31, "magnetic_order": "antiferromagnetic"}, "run_times": {"this_property": ["Our DFT code, r²SCAN single point with Bader charges (36 atoms, 240 k-points, spin-polarised): 5.7 min on 16 vCPUs (Intel Xeon)."]}}